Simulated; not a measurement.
{"formula": "La2Ir3PdSn4", "space_group": "P-4m2", "property": "Bader charges", "method": {"name": "r²SCAN, with Bader's analysis of the density", "program": "our DFT code", "known_error": "In our tests on over 100 crystals, our DFT code's and VASP's mean charges of an element differed by 0.01 e in the median, and by about 0.3 e at most, in perchlorates, where our DFT code's match a calculation with all the electrons."}, "notes": ["Sites are numbered by element in the order of the structure's list, and are given only where an element's atoms differ by 0.05 e or more.", "A Bader charge is not an oxidation state: in a salt it's usually smaller, and in an alloy it also counts how the atoms share the space.", "Our own script averages the atoms' charges, and gives any maximum of the density on a bond between two like atoms of a non-metal or metalloid to those atoms.", "Electrons between the atoms, as in an electride, count as an atom's unless the density has a maximum there.", "The values leave out spin–orbit coupling."], "values": {"mean_charges_e": {"La": 1.64, "Ir": -1.45, "Pd": -0.65, "Sn": 0.43}, "charges_of_unlike_sites_e": {"Ir1": -1.19, "Ir2": -1.58, "Sn1": 0.46, "Sn2": 0.46, "Sn3": 0.39}, "mean_basin_volumes_Å3": {"La": 22.5, "Ir": 26.0, "Pd": 20.9, "Sn": 19.6}}, "structure": {"cell": {"a": 4.562, "c": 10.675}, "sites": [["La", "2g", 0, 0.5, 0.2521], ["Ir", "1a", 0, 0, 0], ["Ir", "2g", 0, 0.5, 0.6308], ["Pd", "1b", 0.5, 0.5, 0], ["Sn", "1c", 0.5, 0.5, 0.5], ["Sn", "1d", 0, 0, 0.5], ["Sn", "2g", 0, 0.5, 0.8728]], "relaxed_in": "r²SCAN", "starting_structure": "a calculated one from the Alexandria database"}, "ground_state": {"method": "r²SCAN", "program": "our DFT code", "energy_above_hull_meV_per_atom": 14, "magnetic_order": "none"}, "run_times": {"this_property": ["Our DFT code, r²SCAN single point with Bader charges (10 atoms, 384 k-points): 43 s on 4 vCPUs (AMD EPYC)."]}}